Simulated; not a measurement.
{"formula": "Mg5Pd3Zn", "space_group": "P6_3/mcm", "property": "relaxed structure and formation energy", "method": {"name": "r²SCAN", "program": "dft", "known_error": "On alloys and other crystals with few anions or none in our tests, it missed measured formation enthalpies by 0.05 eV per atom and volumes by 1.5% on average. Its competing phases and elements may have used any of our builds. Put on one zero, their energies agreed within 0.13 meV per atom in nine of ten, but about one magnetic run in fifty ended in another state."}, "notes": ["A learned potential took the relaxation's first steps, and DFT finished it. No distortion of lower symmetry was looked for, except any that an order of spins or orbitals brings, so the crystal may be unstable against one.", "The hull is built from a list of measured and predicted phases of these elements, in the same method. Most of those were relaxed by a learned potential and then loosely by DFT, which in a few left the potential's cell as it was.", "In our tests the cohesive energies of 22 transition metals missed by 0.4 eV per atom on average, and a compound carries its elements' errors in proportion.", "The states at the Fermi level are averaged over about 0.1 eV.", "A label such as Mg1 counts that element's sites, in the structure's order.", "The formation energy is relative to hcp Mg, fcc Pd (ferromagnetic in r²SCAN, unlike the real metal; the moments lower that metal by about 10 meV per Pd atom) and hcp Zn.", "Our list of phases has no other structure of this formula, so none was compared."], "structure": {"cell": {"a": 7.947, "c": 5.525}, "sites": [["Mg", "4d", "1/3", "2/3", 0], ["Mg", "6g", 0.3044, 0, 0.25], ["Pd", "6g", 0.6379, 0, 0.25], ["Zn", "2b", 0, 0, 0]], "relaxed_in": "r²SCAN", "before_relaxation": {"source": "a calculated one from the Alexandria database", "space_group": "P6_3/mcm", "cell": {"a": 7.987, "c": 5.611}, "sites": [["Mg", "4d", "1/3", "2/3", 0], ["Mg", "6g", 0.3125, 0, 0.25], ["Pd", "6g", 0.6475, 0, 0.25], ["Zn", "2b", 0, 0, 0]]}}, "values": {"formation_energy_eV_per_atom": -0.468, "energy_above_hull_meV_per_atom": 76, "cohesive_energy_eV_per_atom": 2.95, "band_gap_eV": 0.0, "states_at_fermi_level_per_eV_per_atom": 0.38, "unenhanced_sommerfeld_coefficient_mJ_per_K2_per_mol_of_atoms": 0.89, "density_g_per_cm3": 5.56, "volume_Å3_per_atom": 16.79, "magnetic_order": "none", "dimensions_of_bonding": 3, "is_polar": false, "nearest_neighbours_Å": {"Mg–Pd": 2.65, "Mg–Mg": 2.76, "Zn–Zn": 2.76}, "neighbours": {"Mg1": "8 Mg (2 at 2.76 and 6 at 3.10 Å) and 6 Pd at 2.89 Å", "Mg2": "5 Pd (1 at 2.65, 2 at 2.68 and 2 at 2.80 Å), 2 Zn at 2.79 Å and 4 Mg at 3.10 Å", "Pd": "9 Mg at 2.65 to 2.89 Å and 2 Zn at 3.19 Å", "Zn": "2 Zn at 2.76 Å, 6 Mg at 2.79 Å and 6 Pd at 3.19 Å"}, "shortest_distances_of_other_pairs_Å": {"Pd–Pd": 3.53}, "lowest_mixture_of_other_formulas": [{"formula": "Mg2PdZn", "space_group": "Cmcm", "share_of_atoms": 0.444, "formation_energy_eV_per_atom": -0.471, "structure_is_by_analogy": true}, {"formula": "Mg2Pd", "space_group": "Fd-3m", "share_of_atoms": 0.333, "formation_energy_eV_per_atom": -0.528, "structure_is_from": "the Materials Project"}, {"formula": "MgPd", "space_group": "Pm-3m", "share_of_atoms": 0.222, "formation_energy_eV_per_atom": -0.717, "structure_is_from": "the Materials Project"}], "energy_above_that_mixture_meV_per_atom": 76}, "notes_on_the_results": {"notes": ["No lower state came from starting with parallel or opposed spins."]}, "run_times": {"relaxation_and_ground_state": ["The learned potential PET-MAD, first guess at the structure, which DFT may not use (18 atoms): 17 s on 4 vCPUs (AMD EPYC).", "r²SCAN single point, 4 runs (18 atoms): from 18 s (175 k-points, light settings) to 30 s (36 k-points, spin-polarised) on 4 vCPUs (Intel Xeon), summing to 86 s.", "r²SCAN single point, 9 runs: from 9 s (18 atoms, 175 k-points, spin-polarised, light settings) to 95 s (36 atoms, 126 k-points, spin-polarised, light settings) on 16 vCPUs (Intel Xeon), summing to 4.1 min.", "r²SCAN relaxation, 2 runs (18 atoms, 4 steps): 8 s (175 k-points) and 25 s (441 k-points) on 16 vCPUs.", "r²SCAN single point with band energies (18 atoms, 175 k-points, bands at 96 k-points): 18 s on 16 vCPUs (Intel Xeon).", "Together these used 86 vCPU-minutes."]}}